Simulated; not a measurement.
{"formula": "Hg3VO2F6", "space_group": "C2/m", "property": "a calculation that gave no result", "of": {"calculation": "magnetocrystalline anisotropy", "settings": {"functional": "r2SCAN", "self-consistent": false}}, "method": {"name": "magnetocrystalline anisotropy, for the crystal as relaxed in r²SCAN+U+rVV10 (U = 1 eV on V)", "program": "dft"}, "notes": ["The remaining notes are on the crystal's structure and ground state.", "In our tests on five chlorides and bromides, the gap in r²SCAN with a U was up to 1.5 eV too narrow. We have tested no fluoride, whose gap may be several eV too narrow.", "r²SCAN+U+rVV10 can choose the wrong magnetic order, or give one to a crystal that really has none.", "A U can give moments to a compound with one d electron that really has none, as it does the metal SrVO₃, and VO₂, whose ions really pair."], "caution": "The crystal's structure or ground state is in some doubt; see the notes after the results.", "structure": {"cell": {"a": 12.231, "b": 6.838, "c": 4.522, "beta": 106.14}, "sites": [["Hg", "2a", 0, 0, 0], ["Hg", "4e", 0.25, 0.25, 0], ["V", "2d", 0, 0.5, 0.5], ["O", "4i", 0.1696, 0, 0.0695], ["F", "4i", 0.4099, 0, 0.0948], ["F", "8j", 0.0926, 0.3023, 0.4285]], "relaxed_in": "r²SCAN+U+rVV10 (U = 1 eV on V)", "starting_structure": "a calculated one from the Alexandria database"}, "ground_state": {"method": "r²SCAN+U+rVV10", "program": "dft", "energy_above_hull_meV_per_atom": 25, "magnetic_order": "ferromagnetic", "kind_of_order_is_decided_in_this_method": false}, "notes_on_the_results": {"notes": ["The anisotropy is not settled, since second variation couldn't be solved, and self-consistent runs alone aren't made for an order of so low a symmetry. The finest k-mesh has 96 points, with a smearing of 0.05 eV.", "The remaining notes are on the crystal's structure and ground state.", "The crystal lies 25 meV per atom above another structure of this formula, one from our own calculations in space group R-3m.", "The magnetic order is undecided, since the lowest states are too close to rank with confidence."]}, "run_times": {"this_calculation": ["r²SCAN single point with force-theorem magnetic anisotropy, stopped by an error (12 atoms, 96 k-points, spin-polarised): 43 s on 16 vCPUs (Intel Xeon).", "r²SCAN single point (12 atoms, 96 k-points, spin-polarised): 90 s on 4 vCPUs (Intel Xeon).", "pymatgen, Ewald sums of magnetic dipoles: 1 s on 4 vCPUs (AMD EPYC).", "Together these used 18 vCPU-minutes."]}}